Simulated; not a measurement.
{"formula": "MgGaAlF6", "space_group": "P312", "property": "refractive index and optical absorption", "method": {"name": "r²SCAN by independent particles, moved to HSE06's gap, without excitons, local fields, phonons or spin–orbit coupling", "program": "dft", "known_error": "In our tests on 54 crystals with direct gaps over 1.2 eV, it missed the refractive index measured below the gap by 3% on average, while Abbe numbers were about a quarter too high, and absorption near the edge was often only half the measured."}, "notes": ["The onsets rest on HSE06's gap, which is too narrow in such halides, and leave out excitons, which lower a real edge and so take back part of that error. In our tests on five, that gap lay from 1.5 eV under the measured edge of absorption to 0.3 above it.", "The remaining notes are on the crystal's structure and ground state.", "The gap of a halide in r²SCAN is typically 25 to 35% too narrow, by our tests."], "values": {"refractive_index_at_long_wavelengths": 1.5, "electronic_permittivity": 2.24, "refractive_index_at_589_nm": 1.52, "refractive_index_at_589_nm_by_polarisation": {"across c": 1.52, "along c": 1.51}, "birefringence_at_long_wavelengths": 0.003, "birefringence_at_589_nm": 0.006, "abbe_number": 36, "onset_of_direct_absorption_at_1_per_μm_eV": 6.06, "onset_above_band_gap_eV": 0.18, "onset_of_direct_absorption_at_10_per_μm_eV": 6.08, "direct_absorption_at_589_nm_per_μm": 0, "efficiency_of_an_ideal_solar_cell_0.5_μm_thick_by_direct_absorption_percent": 0.0}, "structure": {"cell": {"a": 5.104, "c": 5.622}, "sites": [["Mg", "1a", 0, 0, 0], ["Ga", "1d", "1/3", "2/3", 0.5], ["Al", "1e", "2/3", "1/3", 0], ["F", "6l", 0.3584, 0.0553, 0.8185]], "relaxed_in": "r²SCAN", "starting_structure": "a calculated one from the Alexandria database"}, "ground_state": {"method": "r²SCAN", "program": "dft", "energy_above_hull_meV_per_atom": 123, "magnetic_order": "none"}, "notes_on_the_results": {"notes": ["Every transition is moved up by 0.81 eV, which makes the least direct gap 6.06 eV, as in HSE06. The band gap in HSE06 is 5.87 eV, and without phonons nothing is absorbed between the two.", "The transition across r²SCAN's least direct gap, at M, is allowed: its Kane energy 2|p|²/m is 2.47 eV, as a mean over polarisations (3.7 across c and 0.00 along c).", "Some polarisation reaches 1 per μm at 6.06 eV, and at 6.30 eV all of them do, a spread of 0.24 eV. By axis, it is first reached at 6.06 eV across c and 6.30 eV along c.", "Up to 13 eV, the mean ε₂, smoothed by 0.1 eV, has peaks of 3.0 at 6.7 eV, 3.1 at 7.4 eV, 2.3 at 7.9 eV and 1.3 at 10.5 eV."]}, "run_times": {"this_property": ["HSE06 single point with band energies (9 atoms, 4×4×4 k-mesh, bands at 1 k-point): 13 s on 16 vCPUs (AMD EPYC).", "r²SCAN single point with independent-particle optics (9 atoms, 150 k-points, 75-point k-mesh for the optics, 62 bands, k·p interpolation between the k-points): 29 s on 4 vCPUs (AMD EPYC).", "r²SCAN single point with independent-particle optics (9 atoms, 150 k-points, 1 k-point for the optics, 18 empty bands): 10 s on 4 vCPUs (AMD EPYC).", "Together these used 6.1 vCPU-minutes."]}}